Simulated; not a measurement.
{"series": "The electrode's outermost Mo site at interface 1, in a stack of amorphous Al₂O₃ between Mo(110) electrodes with 6.2 more O per nm², by what takes it", "what_changes": "what takes it", "about": "These values are gathered from the members' own records, and the series may have further members that aren't given here. A pair of members is compared in the methods that have both. The methods disagree on it if two put it in opposite orders, each by more than any stated margin, and it's otherwise too close to tell if one is within that margin. Signs are counted likewise. A percentage is null where the mean size is within the margin. Agreement between methods doesn't show that they're right.", "quantities": [{"quantity": "the formation energy at the electrode's Fermi level, with atoms from their elements, in eV", "methods_and_checks": ["Plane-wave PAW DFT, with waves that fade out about a cutoff of 510 eV and end at 561, a shifted 2×2×1 k-mesh and 0.2 eV of Gaussian smearing, extrapolated to none. The meta-GGA r²SCAN relaxed all the atoms, and so did the screened hybrid HSE06 for a defect that was put over 3.5 Å into the oxide. The other values, with the meta-GGA LAK's and the GGA PBEsol's, are single points on r²SCAN's structures. Each functional's last run had a search for lower electronic states, and a free spin unless a note says otherwise. A hybrid gives the oxide the widest gap of these, and is the least suited to the metal. Against 10 measured barriers for electrons, in stacks with stoichiometric interfaces, HSE06 was 1.34 eV off on average (42% of their size), mostly too low. That failed our check, as it did no better between like cases than predicting no change. Against 8 measured barriers for electrons, in stacks with oxidised interfaces, HSE06 was 0.80 eV off on average (25% of their size), mostly too low. That failed our check, as it did no better between like cases than predicting no change. A defect's shift of the barrier had the measured sign in 9 of 9 cases in HSE06, as a median over sites, though 7 of those medians were under 0.1 eV. No formation energy or size of a shift was checked. The cell is neutral, so any charge on the defect comes from the electrodes, whose Fermi level sets it. Every value is for this cell's 8.9 × 10¹³ defects per cm², with no correction to a lone defect. Inside the oxide that density favours smaller charges, lowers a positive defect's levels and raises a negative one's. No value has vibrations or temperature. The site lies in the electrode's outer plane at interface 1, where Mo72 had six Mo and three O."], "members": [{"member": "Al", "HSE06": -1.17, "LAK": -0.84, "r²SCAN": -1.07, "PBEsol": -0.96}, {"member": "Hf", "HSE06": -2.85, "LAK": -2.29, "r²SCAN": -2.62, "PBEsol": -2.57}, {"member": "La", "note": "The barrier's shift is this form's, and not the defect's in general. In r²SCAN another form is 0.01 eV higher, and at this cell's density shifts it by +0.04 eV instead of +0.15.", "HSE06": -1.78, "LAK": -0.97, "r²SCAN": -1.61, "PBEsol": -1.78}, {"member": "Si", "HSE06": -0.32, "LAK": -0.01, "r²SCAN": -0.19, "PBEsol": -0.42}, {"member": "W", "note": "The barrier's shift is this form's, and not the defect's in general. In r²SCAN another form is as low, within 0.01 eV, and at this cell's density shifts it by +0.33 eV instead of −0.01.", "HSE06": 0.25, "LAK": 0.45, "r²SCAN": 0.31, "PBEsol": 0.23}, {"member": "a vacancy", "HSE06": 1.37, "LAK": 1.22, "r²SCAN": 1.34, "PBEsol": 1.43}], "agreement": {"margin": 0.05, "all methods": {"on_each_member's_sign": {"agree": 5, "disagree": 0, "too_close_to_tell": 1}, "on_each_pair's_order": {"agree": 15, "disagree": 0}}, "LAK against HSE06": {"on_each_member's_sign": {"agree": 5, "disagree": 0, "too_close_to_tell": 1}, "on_each_pair's_order": {"agree": 15, "disagree": 0}, "mean_difference": 0.343, "mean_absolute_difference_as_percent_of_the_mean_size": 30.5, "mean_absolute_difference_in_changes_between_members_as_percent_of_their_mean_size": 21.0}, "r²SCAN against HSE06": {"on_each_member's_sign": {"agree": 6, "disagree": 0}, "on_each_pair's_order": {"agree": 15, "disagree": 0}, "mean_difference": 0.11, "mean_absolute_difference_as_percent_of_the_mean_size": 9.3, "mean_absolute_difference_in_changes_between_members_as_percent_of_their_mean_size": 5.9}, "PBEsol against HSE06": {"on_each_member's_sign": {"agree": 6, "disagree": 0}, "on_each_pair's_order": {"agree": 15, "disagree": 0}, "mean_difference": 0.0717, "mean_absolute_difference_as_percent_of_the_mean_size": 8.7, "mean_absolute_difference_in_changes_between_members_as_percent_of_their_mean_size": 9.5}}}, {"quantity": "the shift of the electron barrier at the nearer interface, in eV", "methods_and_checks": ["Plane-wave PAW DFT, with waves that fade out about a cutoff of 510 eV and end at 561, a shifted 2×2×1 k-mesh and 0.2 eV of Gaussian smearing, extrapolated to none. The meta-GGA r²SCAN relaxed all the atoms, and so did the screened hybrid HSE06 for a defect that was put over 3.5 Å into the oxide. The other values, with the meta-GGA LAK's and the GGA PBEsol's, are single points on r²SCAN's structures. Each functional's last run had a search for lower electronic states, and a free spin unless a note says otherwise. A hybrid gives the oxide the widest gap of these, and is the least suited to the metal. Against 10 measured barriers for electrons, in stacks with stoichiometric interfaces, HSE06 was 1.34 eV off on average (42% of their size), mostly too low. That failed our check, as it did no better between like cases than predicting no change. Against 8 measured barriers for electrons, in stacks with oxidised interfaces, HSE06 was 0.80 eV off on average (25% of their size), mostly too low. That failed our check, as it did no better between like cases than predicting no change. A defect's shift of the barrier had the measured sign in 9 of 9 cases in HSE06, as a median over sites, though 7 of those medians were under 0.1 eV. No formation energy or size of a shift was checked. The cell is neutral, so any charge on the defect comes from the electrodes, whose Fermi level sets it. Every value is for this cell's 8.9 × 10¹³ defects per cm², with no correction to a lone defect. Inside the oxide that density favours smaller charges, lowers a positive defect's levels and raises a negative one's. No value has vibrations or temperature. The site lies in the electrode's outer plane at interface 1, where Mo72 had six Mo and three O."], "members": [{"member": "Al", "HSE06": -0.05, "LAK": -0.06, "r²SCAN": -0.05, "PBEsol": -0.04}, {"member": "Hf", "HSE06": -0.03, "LAK": -0.03, "r²SCAN": -0.03, "PBEsol": -0.03}, {"member": "La", "note": "The barrier's shift is this form's, and not the defect's in general. In r²SCAN another form is 0.01 eV higher, and at this cell's density shifts it by +0.04 eV instead of +0.15.", "HSE06": 0.16, "LAK": 0.15, "r²SCAN": 0.15, "PBEsol": 0.14}, {"member": "Si", "HSE06": 0.23, "LAK": 0.22, "r²SCAN": 0.23, "PBEsol": 0.22}, {"member": "W", "note": "The barrier's shift is this form's, and not the defect's in general. In r²SCAN another form is as low, within 0.01 eV, and at this cell's density shifts it by +0.33 eV instead of −0.01.", "HSE06": -0.02, "LAK": -0.02, "r²SCAN": -0.01, "PBEsol": -0.01}, {"member": "a vacancy", "HSE06": 0.23, "LAK": 0.22, "r²SCAN": 0.22, "PBEsol": 0.21}], "agreement": {"margin": 0.02, "all methods": {"on_each_member's_sign": {"agree": 5, "disagree": 0, "too_close_to_tell": 1}, "on_each_pair's_order": {"agree": 12, "disagree": 0, "too_close_to_tell": 3}}, "LAK against HSE06": {"on_each_member's_sign": {"agree": 5, "disagree": 0, "too_close_to_tell": 1}, "on_each_pair's_order": {"agree": 12, "disagree": 0, "too_close_to_tell": 3}, "mean_difference": -0.00667, "mean_absolute_difference_as_percent_of_the_mean_size": 5.6, "mean_absolute_difference_in_changes_between_members_as_percent_of_their_mean_size": 3.4}, "r²SCAN against HSE06": {"on_each_member's_sign": {"agree": 5, "disagree": 0, "too_close_to_tell": 1}, "on_each_pair's_order": {"agree": 12, "disagree": 0, "too_close_to_tell": 3}, "mean_difference": -0.00167, "mean_absolute_difference_as_percent_of_the_mean_size": 4.2, "mean_absolute_difference_in_changes_between_members_as_percent_of_their_mean_size": 5.5}, "PBEsol against HSE06": {"on_each_member's_sign": {"agree": 5, "disagree": 0, "too_close_to_tell": 1}, "on_each_pair's_order": {"agree": 12, "disagree": 0, "too_close_to_tell": 3}, "mean_difference": -0.005, "mean_absolute_difference_as_percent_of_the_mean_size": 9.7, "mean_absolute_difference_in_changes_between_members_as_percent_of_their_mean_size": 10.6}}}]}